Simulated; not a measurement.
{"formula": "PtCu2", "space_group": "I4_1/amd", "property": "orbital make-up of the electronic states", "method": {"name": "r²SCAN, with Löwdin's projections of the states", "program": "our DFT code", "known_error": "In our tests on 61 crystals, our DFT code and VASP agreed within 0.05 eV on a centre and 1 point on a share nine times in ten, but another choice of orbitals often changes a share by 10 to 60% of itself, and typically moves a centre by 0.1 eV, or by 0.3 for an early metal's d and 0.7 for a metal's p."}, "notes": ["Our DFT code projects the states on free atoms' orbitals, made orthogonal by Löwdin's method, and our own script averages over energy, so counts and shares are approximate.", "A shell's centre is the mean energy of the middle 80% of its filled states, over all its element's atoms, and its marks are the means around their 10% and 90% points. Its count includes its share of the bonds, so a formally empty shell has one too.", "Energies are from the Fermi level, and states are counted down to −12 eV. A shell may have gaps between its marks, so its centre is a mean and needn't be a level. Weight in a distant band can pull a mark far out, and the centre too.", "Densities of states are of both spins, and are converged to about 5%, except beside narrow peaks and in dips. Those at the Fermi level are averaged over about 0.1 eV, so beside a steep edge they take in its tail.", "The rest of the states lies in shells that aren't named, such as most elements' outer s, or in no orbital, as between the atoms. Most metals' empty p shells aren't projected on, so their neighbours' counts and shares take in part of that weight.", "These states are calculated without spin–orbit coupling, which would split Pt 5d."], "values": {"filled_shells": {"Pt 5d": {"electrons_per_atom": 9.2, "centre_eV": -3.13, "lower_mark_eV": -5.4, "upper_mark_eV": -0.7}, "Cu 3d": {"electrons_per_atom": 9.8, "centre_eV": -2.48, "lower_mark_eV": -4.3, "upper_mark_eV": -1.1}}, "states_at_the_fermi_level_per_eV_per_atom": 0.5, "mean_states_per_eV_per_atom_in_ranges_from_the_fermi_level": {"−1.5 to 0 eV": 1.53, "−0.3 to 0 eV": 0.56, "0 to 0.3 eV": 0.29, "0 to 1.5 eV": 0.28}, "shares_at_the_fermi_level_percent": {"Pt 5d": 49, "Cu 3d": 30, "the rest": 21}, "states_at_the_fermi_level_per_eV_per_atom_of_its_element": {"Pt 5d": 0.73, "Cu 3d": 0.22}}, "structure": {"origin_choice": 2, "cell": {"a": 3.703, "c": 22.484}, "sites": [["Pt", "8e", 0, 0.25, 0.2944], ["Cu", "8e", 0, 0.25, 0.1246], ["Cu", "8e", 0, 0.25, 0.793]], "relaxed_in": "r²SCAN", "starting_structure": "a calculated one from the Alexandria database"}, "ground_state": {"method": "r²SCAN", "program": "our DFT code", "energy_above_hull_meV_per_atom": 8, "magnetic_order": "none"}, "notes_on_the_results": {"notes": ["Within 1.5 eV of the Fermi level the density of states, per eV and atom and averaged over about 0.1 eV, is highest (2.63) at −1.40 eV. Within 1.5 eV of the Fermi level it is lowest (0.20) at +0.40 eV."]}, "run_times": {"this_property": ["Our DFT code, r²SCAN single point with density of states (12 atoms, 10×10×10 k-mesh, 18×18×18 k-mesh for the density of states): 92 s on 16 vCPUs (Intel Xeon)."]}}